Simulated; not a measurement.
{"formula": "FeSiO3", "space_group": "Pbca", "property": "relaxed structure and ground state", "method": {"name": "r²SCAN+D4", "program": "dft", "in_general": "The crystal is relaxed with density functional theory in a plane-wave PAW code, using r²SCAN+D4, with spin. That is r²SCAN, a meta-GGA functional, with the D4 correction for dispersion forces. DFT starts from a learned potential's guess (PET-MAD or PET-OMat) where that lies near the starting structure, and from the starting structure too where the guess goes far. A few collinear magnetic orders are tried wherever a moment survives, and the relaxation keeps the starting symmetry unless such an order lowers it. All this is at 0 K, for perfectly ordered crystals, without zero-point energy, spin–orbit coupling or a Hubbard U. D4 adds an attraction between pairs of atoms, whose strength goes by their elements, their numbers of neighbours and their estimated charges, and a term for triples. For many elements the pairs' strength can change abruptly with the number of neighbours, which put steps of up to 40 meV per atom in the energies of their measured crystals as we scaled the cells. Such steps turned up with Be, Na, Mg, K, Ca, Cr, Mn, Fe, Co, Ni, Rb, Sr, Tc, Ru, Pd, In, Sn, Cs, Ba, Eu, Re, Os, Tl and Pb, though seldom with some of them. Smaller ones, of up to about 7 meV per atom, also turned up with some of the other elements, most often Mo and W."}, "notes": ["The dispersion term of r²SCAN+D4 can change abruptly with an atom's number of neighbours. As we scaled measured crystals' cells, this put steps of up to 39 meV per atom in the energies of some with Fe. We didn't check this crystal or its elements' references for such a step. One could make its cell and energy wrong."], "structure": {"cell": {"a": 5.213, "b": 18.491, "c": 8.967}, "sites": [["Fe", "8c", 0.1314, 0.125, 0.1585], ["Fe", "8c", 0.1246, 0.1225, 0.5066], ["Si", "8c", 0.0511, 0.7242, 0.6598], ["Si", "8c", 0.2119, 0.0265, 0.8337], ["O", "8c", 0.0405, 0.6887, 0.1591], ["O", "8c", 0.0558, 0.685, 0.4998], ["O", "8c", 0.0853, 0.5525, 0.7014], ["O", "8c", 0.1794, 0.1944, 0.7334], ["O", "8c", 0.1912, 0.5651, 0.9834], ["O", "8c", 0.2135, 0.5614, 0.3317]], "relaxed_in": "r²SCAN+D4", "starting_structure": "a measured one from the Crystallography Open Database", "before_relaxation": {"space_group": "Pbca", "cell": {"a": 5.239, "b": 18.417, "c": 9.073}, "sites": [["Fe", "8c", 0.1259, 0.1242, 0.1539], ["Fe", "8c", 0.1338, 0.1223, 0.5145], ["Si", "8c", 0.0486, 0.7276, 0.661], ["Si", "8c", 0.211, 0.0268, 0.8346], ["O", "8c", 0.039, 0.6847, 0.166], ["O", "8c", 0.06, 0.6881, 0.5039], ["O", "8c", 0.084, 0.5523, 0.7027], ["O", "8c", 0.182, 0.1977, 0.736], ["O", "8c", 0.193, 0.567, 0.9804], ["O", "8c", 0.215, 0.5611, 0.3374]]}}, "values": {"volume_Å3_per_atom": 10.8, "density_g_per_cm3": 4.06, "formation_energy_eV_per_atom": -2.363, "band_gap_eV": 0.94, "least_direct_gap_eV": 0.98, "magnetic_order": "antiferromagnetic", "net_spin_moment_μB_per_formula_unit": 0.0, "largest_atomic_spin_moment_μB": 3.46}, "measured": ["Measured at an unlisted temperature: a = 5.239 Å, b = 18.417 Å and c = 9.073 Å (Hugh-Jones et al., Physics and Chemistry of Minerals, 1997; COD 9006422). That crystal was made under high pressure. The relaxed volume is 1.3% smaller. In the measured cell, the relaxed fractional coordinates put every atom within 0.10 Å of its measured place."], "notes_on_the_results": {"notes": ["Relaxed FeSiO₃: space group Pbca, 80 atoms in the primitive cell, 10.80 Å³ per atom, 4.06 g/cm³", "Neighbours: Fe1 has 6 O at 2.05 to 2.21 Å [FeO₆ octahedron, angles 85 to 96°]. Fe2 has 6 O (4 at 1.96 to 2.11 and 2 at 2.45 to 2.65 Å) [1 more O at 3.12 Å]. Si1 and Si2 have 4 O at 1.60 to 1.66 Å [SiO₄ tetrahedron, angles 101 to 117°]. O1 and O6 have 1 Si at 1.61 to 1.63 Å and 3 Fe at 2.08 to 2.21 Å. O2 and O5 have 1 Si at 1.60 to 1.61 Å and 2 Fe at 1.96 to 2.13 Å. O3 and O4 have 2 Si at 1.63 to 1.66 Å (130 to 139° apart) and 1 Fe at 2.45 to 2.65 Å. The shortest Fe–Si distance is 2.88 Å, Fe–Fe 2.97 Å and Si–Si 3.01 Å.", "Formation energy: −2.363 eV per atom, from ferromagnetic bcc Fe (space group Im-3m), Si (space group Fd-3m) and O₂ molecules.", "Magnetism: antiferromagnetic, with no net moment. Spins are parallel out to 3.12 Å, and opposed in all of the Fe2–Fe2 pairs at 4.71 Å and in all of the Fe1–Fe2 pairs at 4.86 Å. The spins form alternating (010) layers, 4.7 Å apart. The moments within atomic spheres, whose radii are about 0.4 of each atom's shortest bond and so grow with it, are Fe1 ±3.46, Fe2 ±3.29, O1 ±0.10, O2 ±0.09, O5 ±0.08, O6 ±0.10 μB.", "This is the lowest state found from 82 collinear starts. On the structure relaxed from parallel spins, rougher runs with fewer k-points give the states these energies in meV per Fe, by the share of pairs that are opposed: this order (none of Fe1–Fe2 at 2.97 Å, all of Fe2–Fe2 at 4.71 Å, all of Fe1–Fe2 at 4.86 Å and none of Fe2–Fe2 at 5.08 Å), −2.8; none of Fe1–Fe2 at 2.97 Å, half of Fe2–Fe2 at 4.71 Å, half of Fe1–Fe2 at 4.86 Å and all of Fe2–Fe2 at 5.08 Å, −1.6; none of Fe1–Fe2 at 2.97 Å, none of Fe2–Fe2 at 4.71 Å, all of Fe1–Fe2 at 4.86 Å and none of Fe2–Fe2 at 5.08 Å, −1.5; parallel, 0; all of Fe1–Fe2 at 2.97 Å, none of Fe2–Fe2 at 4.71 Å, all of Fe1–Fe2 at 4.86 Å and none of Fe2–Fe2 at 5.08 Å, +41. With the full k-points, and relaxed only where that promised a gain, this state lies 2.8 meV per Fe below parallel spins. Relaxing this order promised next to no gain, so its structure is the one to which the parallel start relaxed. The list leaves out further states, from −1.4 up.", "Band gap (r²SCAN+D4): 0.94 eV, indirect, from Γ to a point near k = (0.32, 0, 0.5). The least direct gap is 0.98 eV, at Γ. Here k is in the reciprocal axes of the conventional cell."]}, "run_times": {"this_calculation": ["The learned potential PET-OMat, first guess at the structure, which DFT may not use (80 atoms): 17 s on 4 vCPUs (AMD EPYC).", "r²SCAN+D4 single point, 89 runs: from 11 s (80 atoms, 18 k-points, light settings) to 5.5 min (80 atoms, 48 k-points, spin-polarised) on 16 vCPUs, summing to 1.8 h.", "r²SCAN+D4 relaxation (80 atoms, 24 k-points, spin-polarised, 11 steps): 5.2 min on 16 vCPUs (Intel Xeon).", "r²SCAN+D4 single point with band energies, 2 runs (80 atoms, 48 k-points, spin-polarised): 3.2 min (bands at 22 k-points) and 5.4 min (bands at 49 k-points) on 16 vCPUs (Intel Xeon).", "Together these used 33 vCPU-hours."]}}